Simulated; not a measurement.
{"formula": "LaAuBi2", "space_group": "I4/mmm", "property": "relaxed structure and formation energy", "method": {"name": "r²SCAN+rVV10", "program": "dft"}, "notes": ["A learned potential took the relaxation's first steps, and DFT finished it. No distortion of lower symmetry was looked for, except any that an order of spins or orbitals brings, so the crystal may be unstable against one.", "The values with spin–orbit coupling rest on a further run, with no atom moved. All the others leave it out.", "The hull is built from a list of measured and predicted phases of these elements, in the same method. Most of those were relaxed by a learned potential and then loosely by DFT, which in a few left the potential's cell as it was.", "In our tests the cohesive energies of 22 transition metals missed by 0.4 eV per atom on average, and a compound carries its elements' errors in proportion.", "Without spin–orbit coupling, which lowers free atoms of Tl, Pb, Bi and Po, the cohesive energy is too high.", "The states at the Fermi level are averaged over about 0.1 eV.", "A label such as Bi1 counts that element's sites, in the structure's order.", "The formation energy is relative to double hcp La, fcc Au and rhombohedral Bi."], "structure": {"cell": {"a": 4.662, "c": 20.361}, "sites": [["La", "4e", 0, 0, 0.1302], ["Au", "4d", 0, 0.5, 0.25], ["Bi", "4c", 0, 0.5, 0], ["Bi", "4e", 0, 0, 0.3393]], "relaxed_in": "r²SCAN+rVV10", "before_relaxation": {"source": "a calculated one from the Alexandria database", "space_group": "I4/mmm", "cell": {"a": 4.83, "c": 19.401}, "sites": [["La", "4e", 0, 0, 0.132], ["Au", "4d", 0, 0.5, 0.25], ["Bi", "4c", 0, 0.5, 0], ["Bi", "4e", 0, 0, 0.3463]]}}, "values": {"formation_energy_eV_per_atom": -0.722, "energy_above_hull_meV_per_atom": 66, "cohesive_energy_eV_per_atom": 4.01, "band_gap_eV": 0.0, "states_at_fermi_level_per_eV_per_atom": 0.4, "unenhanced_sommerfeld_coefficient_mJ_per_K2_per_mol_of_atoms": 0.95, "density_g_per_cm3": 11.31, "volume_Å3_per_atom": 27.66, "magnetic_order": "none", "formation_energy_with_spin_orbit_eV_per_atom": -0.713, "band_gap_with_spin_orbit_eV": 0.0, "states_at_fermi_level_with_spin_orbit_per_eV_per_atom": 0.38, "dimensions_of_bonding": 3, "is_polar": false, "nearest_neighbours_Å": {"Au–Bi": 2.96, "Bi–Bi": 3.3, "La–Bi": 3.35}, "neighbours": {"La": "8 Bi (4 at 3.35 and 4 at 3.53 Å) and 4 Au at 3.37 Å [distorted cuboctahedron]", "Au": "4 Bi at 2.96 Å, 4 Au at 3.30 Å and 4 La at 3.37 Å", "Bi1": "4 Bi at 3.30 Å and 4 La at 3.53 Å", "Bi2": "4 Au at 2.96 Å and 4 La at 3.35 Å"}, "lowest_mixture_of_other_formulas": [{"formula": "La3Au3Bi4", "space_group": "I-43d", "share_of_atoms": 0.833, "formation_energy_eV_per_atom": -0.946, "structure_is_from": "the Materials Project"}, {"formula": "Bi", "share_of_atoms": 0.167}], "energy_above_that_mixture_meV_per_atom": 66}, "notes_on_the_results": {"notes": ["Another structure of this formula, one from the Materials Project in space group P4/nmm, lies 12 meV per atom below the crystal. That structure has a formation energy of −0.734 eV per atom and 27.6 Å³ per atom, and is listed with 8 atoms in its primitive cell. On its own mesh of k-points, that structure's gap is zero in r²SCAN+rVV10. The Materials Project or the COD lists a sample in that space group.", "The relaxed crystal is itself among the listed phases, one built by analogy.", "No lower state came from starting with parallel or opposed spins."], "on_the_method": {"known_error": "On compounds with a large volume per atom in our tests, it missed measured formation enthalpies by 0.06 eV per atom and volumes by 1.7% on average. Its competing phases and elements may have used any of our builds. Put on one zero, their energies agreed within 0.13 meV per atom in nine of ten, but about one magnetic run in fifty ended in another state."}}, "run_times": {"relaxation_and_ground_state": ["The learned potential PET-MAD, first guess at the structure, which DFT may not use (8 atoms): 10 s on 4 vCPUs (AMD EPYC).", "r²SCAN+rVV10 single point, 8 runs (8 atoms): from 9 s (144 k-points, light settings) to 24 s (512 k-points) on 4 vCPUs, summing to 1.9 min.", "r²SCAN+rVV10 single point, 3 runs (16 atoms, spin-polarised, light settings): from 10 s (72 k-points) to 25 s (100 k-points) on 16 vCPUs (AMD EPYC), summing to 49 s.", "r²SCAN+rVV10 relaxation (8 atoms, 243 k-points, 6 steps): 11 s on 16 vCPUs (AMD EPYC).", "r²SCAN+rVV10 single point with band energies (8 atoms, 243 k-points, bands at 127 k-points): 11 s on 16 vCPUs (Intel Xeon).", "r²SCAN+rVV10 single point with density of states (8 atoms, 147 k-points, 1,176-point k-mesh for the density of states): 7 s on 16 vCPUs (AMD EPYC).", "r²SCAN+rVV10+SOC single point with density of states (8 atoms, 147 k-points, 1,176-point k-mesh for the density of states): 24 s on 16 vCPUs (AMD EPYC).", "Together these used 35 vCPU-minutes."]}}